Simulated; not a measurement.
{"material": "amorphous SiO₂/largely crystalline HfO₂ with an oxide layer of 50% Lu and 50% Pm", "family": "dipole layers between amorphous silica and largely crystalline hafnia", "design": {"dopant": "Lu", "codopant": "Pm", "share": 50}, "added_cations_1e14_per_cm2": {"Lu": 3.63, "Pm": 3.63}, "method": "Learned potentials made this structure. NEP89 quenched the two films, and PET-MAD relaxed them, and then, with every mass set to 25 u, melted the middle of the stack at 5000 K, held it at 3200 K for 4.5 ps, cooled it to 1400 K in 9 ps and then to 100 K, and relaxed it. r²SCAN in our DFT code at 500 eV (PAW, Γ point, dipole correction) then relaxed it for up to 12 steps, towards 0.12 eV/Å. Atoms tagged 0 stayed where the potentials put them, and those tagged 2 moved as one body. The undoped stacks' and crystalline oxides' values were calculated beforehand in our DFT code, with the same PAW files. A threshold shift is the vacuum step of a blank, which is the same stack with a layer of HfO₂, less this stack's. The learned potential is poor for open 4f shells, so it melted La in place of Pm, and only the DFT relaxation tells the two apart. There Pm is trivalent, with its 4f electrons held in the core, so their levels are left out of the gap.", "check_against_measurements": "This method missed its check: for six elements, differences between mean shifts were 0.32 V off, where 0.25 was allowed and predicting no change gives 0.44. That supports a large change's direction, and not its size. The other quantities are unchecked. No measured shift was compared for Lu. No measured shift was compared for Pm.", "limits": "There is no silicon channel, gate metal or fixed charge, and the layer was put at the interface by hand. The potentials have no explicit long-range electrostatics. PET-MAD's energies favour large dipoles more than r²SCAN's do, so it probably exaggerates differences between layers. The slab's free faces can set its gap. The melt's height is fixed by an assumed volume for each oxide, which the added thickness mostly repeats.", "note": "This is one small glass. Its step scatters from glass to glass by 0.6 to 1.2 V, depending on the layer, so only the mean of many is a prediction. A state's shares are as our DFT code divides it among the atoms, and another division would give other shares.", "caution": "Some of these results are doubtful; see the notes after them.", "zero_of_the_shifts": "The blank only adds HfO₂ to HfO₂, which should shift nothing, yet its vacuum step lies 0.26 ± 0.05 V from that of the stack with no layer, for an unknown cause. So the zero of these shifts is unsure by about that much, and those from the blank were mostly more negative than the measured ones.", "threshold_shift_of_all_cells_V": {"mean": -0.48, "standard_error": 0.073, "cells": 127, "mean_from_the_stack_with_no_layer": -0.215}, "r2SCAN": {"vacuum_step_hafnia_less_silica_eV": -1.477, "slab_gap_eV": 4.469, "highest_filled_state_shares": {"O": 0.92, "Si": 0.0, "Hf": 0.05, "Pm": 0.0, "Lu": 0.03}, "lowest_empty_state_shares": {"O": 0.4, "Si": 0.0, "Hf": 0.6, "Pm": 0.0, "Lu": 0.0}, "threshold_shift_V": 0.729, "largest_force_left_eV_per_angstrom": 0.112, "dopants": {"Lu": {"effective_coordination_number": 5.21, "oxygen_bond_angstrom": 2.212, "share_of_its_oxygens_on_Si": 0.52, "share_of_its_oxygens_on_Hf": 0.57}, "Pm": {"effective_coordination_number": 4.7, "oxygen_bond_angstrom": 2.334, "share_of_its_oxygens_on_Si": 0.57, "share_of_its_oxygens_on_Hf": 0.48}}, "Si_O_Si_bridges": 40, "oxygens_on_one_Si": 16, "O_O_bonds": 0}, "structure_from_the_learned_potentials": {"cell_angstrom": [10.5, 10.5, 29.0], "elements": "O Si Si O Si Si O O O O O O O O Si Si O Si O O Si O Si O O O O O O O O O Si Si Si Si O Si O O O O O O O O O Si Si Si O O Si O Si Si Si O O Si O Si O O O O O O O O Si O O O O Hf O Hf Hf O O Hf O O Hf O O O O O O O O O Hf O O O O Hf Hf O Hf Hf Hf O O Hf O Hf O O Hf Hf Hf O Hf O Hf Hf O Hf O O O O O O O O O O O O Hf O O Hf O O Hf Hf O O Pm O Pm O O O Lu O O O Lu O O Pm O O Pm O Lu Lu", "tags": "00111101010010011110101010000111100000111001111110000100010111100000100121211221211121122222111212121221122221222221121211111112212111122221121211111111111111111111", "positions_angstrom": [[3.792, 8.636, 7.628], [7.759, 6.128, 5.895], [10.054, 1.316, 9.504], [1.796, 0.029, 13.881], [0.27, 8.7, 9.006], [7.328, 5.85, 14.048], [2.529, 9.743, 5.698], [6.542, 6.417, 11.104], [0.84, 8.974, 7.502], [9.543, 7.532, 8.961], [9.82, 1.981, 8.03], [0.315, 0.647, 6.01], [1.22, 8.19, 10.181], [5.934, 2.507, 5.604], [5.158, 8.145, 8.369], [6.065, 10.44, 11.753], [4.471, 3.733, 11.987], [3.182, 1.23, 9.058], [2.722, 1.385, 16.554], [5.305, 6.587, 7.986], [0.765, 3.185, 11.681], [7.894, 6.068, 7.506], [4.776, 4.075, 13.578], [7.062, 10.428, 5.558], [6.413, 2.905, 9.78], [6.581, 5.103, 5.446], [7.075, 1.338, 7.756], [5.059, 8.904, 5.321], [7.426, 7.683, 5.486], [4.863, 8.233, 9.953], [4.702, 0.13, 12.573], [6.112, 0.353, 10.188], [3.418, 3.941, 10.744], [0.003, 4.905, 6.033], [1.467, 10.311, 6.783], [2.9, 5.617, 5.828], [6.392, 8.9, 7.626], [5.436, 4.038, 5.912], [4.304, 7.559, 12.384], [1.947, 4.287, 11.364], [9.158, 9.301, 11.65], [0.161, 3.307, 5.88], [8.515, 2.015, 5.707], [8.815, 5.362, 9.947], [0.326, 1.254, 18.679], [0.646, 2.16, 10.381], [3.152, 2.71, 9.756], [8.819, 0.328, 11.95], [6.078, 1.533, 9.032], [7.073, 1.446, 6.138], [10.377, 5.223, 7.632], [4.625, 1.343, 8.336], [3.629, 8.592, 5.992], [8.815, 1.346, 10.61], [6.535, 8.962, 5.987], [9.963, 1.967, 6.41], [4.356, 5.309, 8.251], [9.876, 3.835, 12.099], [9.2, 5.596, 5.312], [0.668, 1.234, 13.896], [2.992, 0.147, 10.207], [5.515, 7.618, 11.329], [10.284, 10.233, 9.352], [1.372, 5.433, 5.36], [4.016, 4.548, 5.24], [2.956, 5.472, 7.453], [5.168, 4.098, 7.527], [2.117, 0.875, 7.857], [1.38, 2.421, 13.029], [3.246, 7.139, 5.42], [9.157, 5.873, 8.485], [7.314, 0.678, 12.516], [4.286, 7.425, 23.76], [1.0, 4.188, 15.934], [0.788, 10.239, 23.715], [6.045, 10.047, 19.592], [5.958, 3.512, 17.785], [0.788, 3.62, 22.225], [4.288, 8.871, 22.238], [9.54, 3.738, 17.808], [6.04, 5.034, 21.743], [2.708, 4.833, 19.579], [7.927, 2.283, 15.931], [4.582, 7.027, 16.554], [4.287, 3.619, 22.227], [2.364, 9.007, 17.763], [7.548, 9.255, 15.85], [6.039, 10.284, 21.753], [0.787, 4.985, 23.7], [7.785, 10.239, 23.714], [7.79, 4.986, 23.7], [2.538, 5.033, 21.744], [5.396, 0.931, 16.298], [6.29, 7.012, 14.476], [3.95, 7.754, 18.339], [7.785, 2.181, 23.756], [8.541, 6.253, 13.053], [7.785, 7.426, 23.758], [0.478, 7.494, 16.293], [6.036, 6.281, 23.33], [7.803, 3.981, 16.882], [4.285, 2.179, 23.758], [0.788, 8.873, 22.24], [4.362, 2.246, 17.487], [7.303, 0.51, 16.562], [2.538, 2.504, 21.942], [9.538, 7.758, 21.948], [7.787, 8.872, 22.238], [9.536, 10.285, 21.758], [6.031, 4.777, 19.508], [6.036, 7.758, 21.947], [2.536, 10.286, 21.755], [9.536, 6.28, 23.33], [9.536, 1.038, 23.339], [2.537, 6.281, 23.33], [0.647, 9.176, 20.027], [9.558, 4.732, 19.593], [0.787, 2.181, 23.754], [9.412, 10.36, 19.444], [6.036, 1.034, 23.336], [3.866, 9.194, 15.08], [0.504, 7.841, 18.282], [4.646, 2.796, 14.508], [2.157, 6.555, 18.712], [0.861, 4.013, 20.088], [2.663, 3.377, 18.121], [4.641, 1.036, 18.99], [9.536, 2.506, 21.944], [4.291, 10.237, 23.712], [4.535, 6.127, 19.392], [4.288, 4.985, 23.7], [9.795, 6.54, 19.096], [7.8, 9.196, 20.179], [4.222, 9.044, 20.06], [4.164, 7.256, 14.496], [9.538, 5.033, 21.742], [6.035, 2.506, 21.943], [7.786, 3.62, 22.225], [2.538, 7.759, 21.948], [9.61, 9.26, 17.9], [0.971, 2.55, 17.012], [2.537, 1.036, 23.337], [7.563, 0.655, 18.563], [0.787, 7.425, 23.759], [2.376, 0.299, 19.469], [2.119, 7.463, 14.21], [2.531, 9.192, 11.711], [0.298, 1.461, 15.446], [4.042, 5.136, 9.826], [9.837, 0.846, 13.081], [6.817, 7.468, 16.66], [3.894, 5.282, 14.134], [7.219, 5.707, 18.107], [4.35, 3.702, 20.118], [1.803, 9.111, 15.6], [6.532, 8.836, 11.77], [5.83, 8.727, 18.116], [0.489, 5.817, 14.676], [6.43, 4.56, 13.495], [8.057, 5.436, 15.475], [7.647, 3.858, 11.314], [7.78, 3.887, 20.124], [4.028, 0.766, 14.537], [8.497, 7.371, 11.189]]}, "structure_after_r2SCAN": {"cell_angstrom": [10.5, 10.5, 29.0], "elements": "O Si Si O Si Si O O O O O O O O Si Si O Si O O Si O Si O O O O O O O O O Si Si Si Si O Si O O O O O O O O O Si Si Si O O Si O Si Si Si O O Si O Si O O O O O O O O Si O O O O Hf O Hf Hf O O Hf O O Hf O O O O O O O O O Hf O O O O Hf Hf O Hf Hf Hf O O Hf O Hf O O Hf Hf Hf O Hf O Hf Hf O Hf O O O O O O O O O O O O Hf O O Hf O O Hf Hf O O Pm O Pm O O O Lu O O O Lu O O Pm O O Pm O Lu Lu", "tags": "00111101010010011110101010000111100000111001111110000100010111100000100121211221211121122222111212121221122221222221121211111112212111122221121211111111111111111111", "positions_angstrom": [[3.792, 8.636, 7.628], [7.759, 6.128, 5.895], [10.043, 1.299, 9.482], [1.727, -0.273, 13.43], [0.268, 8.69, 8.996], [7.306, 5.634, 13.757], [2.529, 9.743, 5.698], [6.535, 6.228, 10.93], [0.84, 8.974, 7.502], [9.518, 7.528, 8.942], [9.82, 1.981, 8.03], [0.315, 0.647, 6.01], [1.229, 8.121, 10.124], [5.934, 2.507, 5.604], [5.158, 8.145, 8.369], [6.092, 10.233, 11.61], [4.412, 3.423, 11.864], [3.173, 1.223, 9.043], [2.794, 1.128, 16.187], [5.305, 6.587, 7.986], [0.809, 3.122, 11.687], [7.894, 6.068, 7.506], [4.801, 3.788, 13.408], [7.062, 10.428, 5.558], [6.414, 2.795, 9.859], [6.581, 5.103, 5.446], [7.075, 1.338, 7.756], [5.059, 8.904, 5.321], [7.426, 7.683, 5.486], [4.821, 8.19, 9.939], [4.706, -0.158, 12.385], [6.169, 0.18, 10.062], [3.391, 3.874, 10.673], [0.003, 4.905, 6.033], [1.467, 10.311, 6.783], [2.9, 5.617, 5.828], [6.392, 8.9, 7.626], [5.436, 4.038, 5.912], [4.291, 7.336, 12.215], [1.954, 4.255, 11.367], [9.154, 9.237, 11.543], [0.161, 3.307, 5.88], [8.515, 2.015, 5.707], [8.862, 5.294, 9.923], [0.446, 1.036, 18.329], [0.589, 2.178, 10.36], [3.038, 2.748, 9.601], [8.782, 0.25, 11.836], [6.082, 1.475, 9.032], [7.073, 1.446, 6.138], [10.377, 5.223, 7.632], [4.625, 1.343, 8.336], [3.629, 8.592, 5.992], [8.763, 1.325, 10.543], [6.535, 8.962, 5.987], [9.963, 1.967, 6.41], [4.356, 5.309, 8.251], [9.978, 3.822, 12.218], [9.2, 5.596, 5.312], [0.698, 0.992, 13.652], [2.982, 0.172, 10.208], [5.525, 7.418, 11.211], [10.29, 10.221, 9.346], [1.372, 5.433, 5.36], [4.016, 4.548, 5.24], [2.956, 5.472, 7.453], [5.168, 4.098, 7.527], [2.117, 0.875, 7.857], [1.467, 2.223, 12.914], [3.246, 7.139, 5.42], [9.157, 5.873, 8.485], [7.276, 0.498, 12.433], [4.326, 7.204, 23.245], [0.87, 3.85, 15.417], [0.828, 10.018, 23.2], [6.094, 9.863, 19.081], [6.03, 3.289, 17.325], [0.828, 3.398, 21.71], [4.328, 8.65, 21.723], [9.59, 3.416, 17.39], [6.08, 4.813, 21.228], [2.753, 4.612, 19.085], [7.985, 2.048, 15.422], [4.642, 6.737, 16.215], [4.327, 3.397, 21.712], [2.353, 8.758, 17.311], [7.671, 8.967, 15.393], [6.079, 10.063, 21.238], [0.827, 4.763, 23.185], [7.825, 10.017, 23.199], [7.83, 4.764, 23.185], [2.578, 4.812, 21.229], [5.487, 0.59, 15.939], [6.251, 6.769, 14.152], [3.965, 7.526, 17.919], [7.825, 1.96, 23.241], [8.541, 6.066, 12.802], [7.825, 7.204, 23.243], [0.369, 7.148, 15.886], [6.076, 6.059, 22.815], [7.863, 3.683, 16.45], [4.325, 1.958, 23.243], [0.828, 8.651, 21.725], [4.432, 2.042, 17.033], [7.415, 0.244, 16.049], [2.578, 2.283, 21.428], [9.578, 7.537, 21.433], [7.827, 8.65, 21.724], [9.576, 10.063, 21.243], [6.07, 4.564, 19.033], [6.076, 7.536, 21.432], [2.576, 10.064, 21.24], [9.576, 6.058, 22.815], [9.576, 0.816, 22.824], [2.577, 6.059, 22.815], [0.689, 8.927, 19.556], [9.574, 4.501, 19.115], [0.827, 1.96, 23.239], [9.494, 10.161, 18.963], [6.076, 0.812, 22.822], [3.708, 8.917, 14.764], [0.514, 7.576, 17.849], [4.724, 2.555, 14.418], [2.187, 6.327, 18.23], [0.901, 3.805, 19.571], [2.736, 3.234, 17.571], [4.635, 0.82, 18.552], [9.576, 2.284, 21.429], [4.331, 10.016, 23.197], [4.56, 5.91, 18.969], [4.328, 4.763, 23.185], [9.79, 6.327, 18.676], [7.847, 8.996, 19.666], [4.251, 8.832, 19.57], [4.063, 6.963, 14.249], [9.578, 4.812, 21.227], [6.075, 2.284, 21.428], [7.826, 3.399, 21.71], [2.578, 7.538, 21.433], [9.754, 9.11, 17.387], [1.015, 2.348, 16.636], [2.577, 0.814, 22.822], [7.633, 0.444, 18.046], [0.827, 7.204, 23.244], [2.44, -0.039, 18.934], [2.026, 7.141, 13.853], [2.673, 9.007, 11.538], [0.394, 0.993, 15.235], [4.036, 5.118, 9.831], [9.784, 0.842, 12.925], [6.88, 7.235, 16.288], [3.921, 4.998, 13.935], [7.316, 5.468, 17.699], [4.391, 3.466, 19.602], [1.61, 8.835, 15.19], [6.579, 8.625, 11.639], [5.86, 8.507, 17.662], [0.34, 5.544, 14.209], [6.461, 4.299, 13.214], [8.098, 5.204, 15.13], [7.788, 3.784, 11.209], [7.809, 3.625, 19.634], [4.011, 0.482, 14.328], [8.456, 7.33, 11.067]]}, "notes_on_the_results": {"known_limit": "Where our DFT code holds a lanthanide's 4f shell in the core, it uses pslibrary's PAW files with an added f projector. That projector was set by agreement with VASP, so a repeat in VASP isn't wholly independent. "}, "run_times": ["melt and quench of 2 cells with the learned potential PET-MAD, 64 runs (164 atoms): 2,799 to 5,466 s each on 4 vCPUs (AMD EPYC, Intel Xeon).", "r²SCAN relaxation in our DFT code, 128 runs (164 atoms): 192 to 1,588 s each on 16 vCPUs (AMD EPYC, Intel Xeon).", "HSE06 single point in our DFT code, 4 runs (164 atoms): 889 to 1,066 s each on 16 vCPUs (Intel Xeon)."]}